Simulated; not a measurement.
{"formula": "Ba2Pt4Zn3In", "space_group": "P-4m2", "property": "orbital make-up of the electronic states", "method": {"name": "r²SCAN, with Löwdin's projections of the states", "program": "our DFT code", "known_error": "In our tests on 61 crystals, our DFT code and VASP agreed within 0.05 eV on a centre and 1 point on a share nine times in ten, but another choice of orbitals often changes a share by 10 to 60% of itself, and typically moves a centre by 0.1 eV, or by 0.3 for an early metal's d and 0.7 for a metal's p."}, "notes": ["Our DFT code projects the states on free atoms' orbitals, made orthogonal by Löwdin's method, and our own script averages over energy, so counts and shares are approximate.", "A shell's centre is the mean energy of the middle 80% of its filled states, over all its element's atoms, and its marks are the means around their 10% and 90% points. Its count includes its share of the bonds, so a formally empty shell has one too.", "In our tests against measurement (in arXiv:1505.05245 and arXiv:2007.11150), r²SCAN put the d states of Zn and Cd 1.6 to 3.2 eV too high.", "Energies are from the Fermi level, and states are counted down to −12 eV, or −17 for Ba 5p, Zn 3d, In 5s and In 5p. A shell may have gaps between its marks, so its centre is a mean and needn't be a level. Weight in a distant band can pull a mark far out, and the centre too.", "Densities of states are of both spins, and are converged to about 5%, except beside narrow peaks and in dips. Those at the Fermi level are averaged over about 0.1 eV, so beside a steep edge they take in its tail.", "The rest of the states lies in shells that aren't named, such as most elements' outer s, or in no orbital, as between the atoms. Most metals' empty p shells aren't projected on, so their neighbours' counts and shares take in part of that weight.", "The empty d shell of Ba is projected on for the shares, and not for the counts.", "The d shell of Ba is wide enough to take in part of the neighbours' states, so its weight at the Fermi level can be too high.", "These states are calculated without spin–orbit coupling, which would split Ba 5p, In 5p and Pt 5d."], "values": {"filled_shells": {"Ba 5p": {"electrons_per_atom": 6.0, "centre_eV": -13.34, "lower_mark_eV": -13.5, "upper_mark_eV": -12.5}, "Pt 5d": {"electrons_per_atom": 9.3, "centre_eV": -3.02, "lower_mark_eV": -4.6, "upper_mark_eV": -2.0}, "Zn 3d": {"electrons_per_atom": 10.0, "centre_eV": -7.24, "lower_mark_eV": -7.4, "upper_mark_eV": -6.8}, "In 5s": {"electrons_per_atom": 1.5, "centre_eV": -5.66, "lower_mark_eV": -8.1, "upper_mark_eV": -1.1}, "In 5p": {"electrons_per_atom": 2.3, "centre_eV": -3.44, "lower_mark_eV": -7.3, "upper_mark_eV": -0.3}}, "states_at_the_fermi_level_per_eV_per_atom": 0.4, "mean_states_per_eV_per_atom_in_ranges_from_the_fermi_level": {"−1.5 to 0 eV": 0.34, "−0.3 to 0 eV": 0.37, "0 to 0.3 eV": 0.42, "0 to 1.5 eV": 0.49}, "shares_at_the_fermi_level_percent": {"Ba 5d": 22, "Pt 5d": 22, "In 5p": 17, "In 5s": 2, "Zn 3d": 1, "the rest": 36}, "states_at_the_fermi_level_per_eV_per_atom_of_its_element": {"Ba 5d": 0.44, "Pt 5d": 0.21, "Zn 3d": 0.007, "In 5s": 0.082, "In 5p": 0.69}}, "structure": {"cell": {"a": 4.443, "c": 10.865}, "sites": [["Ba", "2g", 0, 0.5, 0.236], ["Pt", "1a", 0, 0, 0], ["Pt", "1b", 0.5, 0.5, 0], ["Pt", "2g", 0, 0.5, 0.6394], ["Zn", "1c", 0.5, 0.5, 0.5], ["Zn", "2g", 0, 0.5, 0.8794], ["In", "1d", 0, 0, 0.5]], "relaxed_in": "r²SCAN", "starting_structure": "a calculated one from the Alexandria database"}, "ground_state": {"method": "r²SCAN", "program": "our DFT code", "energy_above_hull_meV_per_atom": 48, "magnetic_order": "none"}, "notes_on_the_results": {"notes": ["Within 1.5 eV of the Fermi level the density of states, per eV and atom and averaged over about 0.1 eV, is highest (0.57) at the lower end of that range. Within 1.5 eV of the Fermi level it is lowest (0.18) at −0.60 eV."]}, "run_times": {"this_property": ["Our DFT code, r²SCAN single point with density of states, 2 runs (10 atoms, 256 k-points, 1,350-point k-mesh for the density of states): 36 to 37 s each on 16 vCPUs (AMD EPYC).", "Of these, the runs added for the analysis of the shells (methods run: r²SCAN) used 9.9 vCPU-minutes.", "Of these, the runs added for the analysis of the Fermi level (methods run: r²SCAN) used 9.6 vCPU-minutes.", "A calculation may also rest on runs that weren't added for it."]}}